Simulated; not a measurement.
{"formula": "Ta2C", "space_group": "Pbcn", "property": "optical response and colour of a metal", "method": {"name": "r²SCAN", "program": "dft", "known_error": "In our tests on 21 metals, its reflectance near 633 nm missed the measured one by 4 percentage points in the median, but by 19 to 28 in copper, TiN and AuAl₂, and in an earlier test by 38 in VN."}, "notes": ["The spectrum is that of independent particles, without local fields or spin–orbit coupling. The free electrons' damping isn't calculated, but taken as 0.1 eV. The transitions between bands are smeared by 0.1 eV, and their lifetimes, which would smooth peaks and dips, are left out.", "A reflectance is a flat surface's at normal incidence, and the colour is that of its mirror reflection in daylight. They and ε are means over polarisations. The film is free-standing and has that mean ε, and the sunlight is AM1.5G. The sphere is far smaller than the wavelength, and a value for a range is a mean over photon energy.", "The lowest plasmon is taken as the first energy at which ε₁ rises through zero with an ε₂ under 2, or under 5 if that zero is sharp. The strongest peak of energy loss can lie far higher. Over 8 eV ε₁ often grazes zero, so the plasmon can be many eV wide, and another zero could have counted. Its energy hasn't been tested against measurement."], "structure": {"cell": {"a": 4.911, "b": 6.25, "c": 5.387}, "sites": [["Ta", "8d", 0.2432, 0.121, 0.0776], ["C", "4c", 0, 0.3803, 0.25]], "relaxed_in": "r²SCAN", "starting_structure": "a calculated one from the Alexandria database"}, "values": {"unscreened_plasma_energy_of_free_electrons_eV": 2.85, "least_unscreened_plasma_energy_over_polarisations_eV": 2.45, "polarisation_of_plasmon_and_onset": "along c", "lowest_plasmon_eV": 22.75, "interband_onset_eV": null, "reflectance_percent": {"450 nm": 47, "550 nm": 49, "633 nm": 51, "650 nm": 51}, "permittivity_at_633_nm": {"ε1": 4.3, "ε2": 20}, "interband_ε2": {"0.5 eV": 56, "0.75 eV": 41, "1 eV": 35, "1.25 eV": 32, "1.5 eV": 27, "2 eV": 20, "3 eV": 17, "5 eV": 11}, "colour_CIELAB": {"L*": 75, "a*": 2, "b*": 2, "C*": 3}, "sunlight_absorbed_by_an_opaque_piece_percent": 46, "daylight_through_a_10_nm_film_percent": 24, "width_of_hyperbolic_range_eV": 0.0, "absorption_of_a_small_sphere_in_water_um2_per_um3": {"400 to 700 nm": 12, "700 to 1350 nm": 4.7}, "mean_interband_ε2_from_800_to_2500_nm": 37}, "ground_state": {"method": "r²SCAN", "program": "dft", "energy_above_hull_meV_per_atom": 51, "magnetic_order": "none"}, "notes_on_the_results": {"notes": ["The free electrons' plasma energy is 2.85 eV (2.9 along a, 2.5 along b and 3.1 along c). The plasmon is given for light polarised along c, where the crystal conducts best. That polarisation's ε₁ first rises through zero at 0.86 eV, but with an ε₂ of 32 that is too damped to count as a plasmon. The lowest zero that is sharp, or has little loss, is the plasmon at 22.75 eV.", "For light polarised along c, the ε₂ of the transitions between bands is already over 1 at 0.3 eV, the lowest energy that is looked at, so no onset is given. A clear window, in which it stays under 1 just above the plasmon, is looked for only where the plasmon lies under 5 eV.", "At 633 nm, depending on the polarisation, it reflects 52% along a, 54% along b and 47% along c, a contrast of 7 points.", "The absorption of a small sphere of it in water has no strong, clear peak between 0.5 and 5 eV, but rises to 41 μm² per μm³ by 5 eV. The sphere's plasmon needs ε₁ near −3.5 and a small ε₂.", "From 5.62 eV to 6.62 eV, ε₁ is negative for one polarisation and positive for another, and that is the widest of several such stretches. But to count as hyperbolic it has to be larger in size than ε₂ in both, and no such range is 0.05 eV wide. Within that stretch it comes nearest at 5.72 eV, where ε is 1.0 + 10i along a, 2.0 + 11i along b and −1.0 + 11i along c.", "The remaining notes are on the crystal's structure and ground state.", "The crystal lies 51 meV per atom above another structure of this formula, a measured one (COD 8101059) in space group P-3m1."]}, "run_times": {"this_property": ["r²SCAN single point with independent-particle optics (12 atoms, 360 k-points, 92 empty bands): 36 min on 4 vCPUs (AMD EPYC)."]}}